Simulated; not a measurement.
{"formula": "Mg2Ir3Sn2", "space_group": "R-3m", "property": "Mössbauer parameters", "of": {"nucleus": "193Ir"}, "method": {"name": "r²SCAN", "program": "dft", "known_error": "These runs use's own PAW data, which differ from the ground state's."}, "notes": ["Spin–orbit coupling is left out, which can move the gradients at and beside Ir and Sn. In our tests it moved some heavy elements' by next to nothing, and Bi's in Bi₂Se₃ by over half."], "caution": "Some of these results are doubtful; see the notes after them.", "values": {"sites": {"Ir1": {"isomer_shift_mm_per_s": -1.63, "quadrupole_splitting_mm_per_s": 0.22, "Vzz_1e21_V_per_m2": 1.43, "asymmetry": 0, "Vzz_axis": "along c (towards a neighbouring Mg)"}, "Ir2": {"isomer_shift_mm_per_s": -0.04, "quadrupole_splitting_mm_per_s": 0.34, "Vzz_1e21_V_per_m2": 2.21, "asymmetry": 0, "Vzz_axis": "along c (along its bonds to Mg and Sn)"}}, "mean_isomer_shift_mm_per_s": -0.57}, "structure": {"cell": {"a": 4.511, "c": 21.096}, "sites": [["Mg", "6c", 0, 0, 0.1317], ["Ir", "3a", 0, 0, 0], ["Ir", "6c", 0, 0, 0.2606], ["Sn", "6c", 0, 0, 0.3913]], "relaxed_in": "r²SCAN", "starting_structure": "a calculated one from the Alexandria database"}, "ground_state": {"method": "r²SCAN", "program": "dft", "energy_above_hull_meV_per_atom": 47, "magnetic_order": "none"}, "notes_on_the_results": {"notes": ["The parameters are for atoms at rest. Velocities are for the γ ray of 73 keV. The splitting has the sign of eQVzz, for the ground level's tabulated quadrupole moment Q of +751 mb (Stone, IAEA, INDC(NDS)-0833, 2021). A site's number counts its element's sites in the structure's order.", "At Ir1, a coarser mesh of k-points changes the quadrupole splitting by 0.04 mm/s.", "At Ir2, a coarser mesh of k-points changes the quadrupole splitting by 0.05 mm/s.", "By Löwdin's projections in the DFT code, Ir1's d orbitals hold 8.31 electrons, and dxy + dx²−y² − (dxz + dyz)/2 − dz² is −0.15, with z along the axis of Vzz; Ir2's d orbitals hold 8.42 electrons, and dxy + dx²−y² − (dxz + dyz)/2 − dz² is −0.12, with z along the axis of Vzz. These counts move charge from anions to cations, so they compare only between sites with like neighbours, and to about 0.03 electron. A positive imbalance makes Vzz more positive, but uneven p orbitals, which aren't counted, often outweigh it.", "The isomer shift is against Ir metal, from the density at the nucleus by a straight line that is fitted to the measured shifts of 7 sites. So few sites make the known error itself unsure, and five of them are complex ions, which we calculated in salts of our own choice."]}, "run_times": {"this_property": ["r²SCAN single point with electric field gradients (7 atoms, 4,000 k-points): 71 s on 4 vCPUs (Intel Xeon).", "r²SCAN single point with electric field gradients on a coarser k-mesh as a check (7 atoms, 1,568 k-points): 55 s on 4 vCPUs (Intel Xeon).", "r²SCAN single point (7 atoms, 864 k-points): 18 s on 4 vCPUs (AMD EPYC).", "Together these used 9.6 vCPU-minutes."]}}